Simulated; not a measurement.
{"formula": "AcMo3(BO3)4", "space_group": "R32", "property": "electric field gradients and quadrupole couplings", "method": {"name": "r²SCAN+U (U = 2.7 eV on Mo)", "program": "dft", "known_error": "In our tests on 74 crystals, none a known magnet or with a U, 83 quadrupole couplings lay typically 10% from the measured ones, but small ones can be far off, and in four salts with nearly degenerate d orbitals Fe's Mössbauer splittings were mostly 1.6 to 3 times too large."}, "notes": ["The gradients are for atoms at rest. Vzz is the tensor's principal value of largest size. A coupling is the size of eQVzz/h, for the isotope's tabulated quadrupole moment Q (Stone, IAEA, INDC(NDS)-0833, 2021). A site's number counts its element's sites in the structure's order.", "We haven't compared a gradient at Ac with measurement, so the known error doesn't cover it.", "The values leave out spin–orbit coupling.", "The remaining notes are on the crystal's structure and ground state.", "The gap in r²SCAN+U may be too narrow, but a U on Mo or W can also open a gap in a crystal that is really a metal.", "r²SCAN+U can choose the wrong magnetic order, or give one to a crystal that really has none."], "caution": "Some of these results are doubtful; see the notes after them.", "values": {"sites": {"Ac": {"Vzz_1e21_V_per_m2": -12.1, "asymmetry": 0.03}, "Mo": {"Vzz_1e21_V_per_m2": 1.96, "asymmetry": 0.84, "isotope": "95Mo", "quadrupole_coupling_size_MHz": 1.04, "highest_NQR_line_MHz": 0.284}, "B1": {"Vzz_1e21_V_per_m2": 2.81, "asymmetry": 0.0, "Vzz_axis": "along c", "isotope": "11B", "quadrupole_coupling_size_MHz": 2.75, "highest_NQR_line_MHz": 1.38}, "B2": {"Vzz_1e21_V_per_m2": 2.72, "asymmetry": 0.16, "Vzz_axis": "at 88° to its shortest bond (to O)", "isotope": "11B", "quadrupole_coupling_size_MHz": 2.67, "highest_NQR_line_MHz": 1.34}, "O1": {"Vzz_1e21_V_per_m2": -6.17, "asymmetry": 0.83, "isotope": "17O", "quadrupole_coupling_size_MHz": 3.82, "highest_NQR_line_MHz": 1.04}, "O2": {"Vzz_1e21_V_per_m2": -8.71, "asymmetry": 0.51, "isotope": "17O", "quadrupole_coupling_size_MHz": 5.39, "highest_NQR_line_MHz": 1.55}, "O3": {"Vzz_1e21_V_per_m2": 6.49, "asymmetry": 0.99, "isotope": "17O", "quadrupole_coupling_size_MHz": 4.02, "highest_NQR_line_MHz": 1.06}}}, "structure": {"cell": {"a": 9.932, "c": 8.074}, "sites": [["Ac", "3a", 0, 0, 0], ["Mo", "9d", 0.5548, 0, 0], ["B", "3b", 0, 0, 0.5], ["B", "9e", 0.4415, 0, 0.5], ["O", "9e", 0.5818, 0, 0.5], ["O", "9e", 0.8611, 0, 0.5], ["O", "18f", 0.0249, 0.2185, 0.1824]], "relaxed_in": "r²SCAN+U (U = 2.7 eV on Mo)", "starting_structure": "a calculated one from the Alexandria database"}, "ground_state": {"method": "r²SCAN+U", "program": "dft", "energy_above_hull_meV_per_atom": 29, "magnetic_order": "antiferromagnetic"}, "notes_on_the_results": {"notes": ["By Löwdin's projections, B1's p orbital along the axis of Vzz holds 0.50 electrons, and the two across it 0.63 each on average; B2's p orbital along the axis of Vzz holds 0.51 electrons, and the two across it 0.64 each on average. These counts move charge from anions to cations, so they compare only between sites with like neighbours, and to about 0.03 electron. In our tests an imbalance of under 0.2 electron followed the gradient poorly.", "The gradients are those of the magnetic state, whose order, uneven filling of the orbitals or slight distortion can give a site a gradient or an asymmetry that the structure's symmetry forbids. Where it makes a site's atoms differ, the largest is given. Vzz runs from +1.84 to +1.96 at Mo. An NQR line leaves out the hyperfine field of that order, which would split it.", "Where the asymmetry is near 1, Vzz's sign and axis say little.", "The remaining notes are on the crystal's structure and ground state.", "In its magnetic order, a distortion shifts atoms by up to 0.01 Å, which is averaged out in the structure that is given.", "A U works against bonds between atoms of Mo or W, and favours moments in their place. In this crystal, atoms of Mo or W have moments, and their polyhedra share edges or faces. Not all such neighbours really bond. But if these do, their moments, their couplings and the gap may be false, and a form with shorter bonds may be more stable. An oxide may also seem much more stable than it is: of 36 with such moments, the U lowered the energy above the hull in 28, and by over 100 meV per atom in 11."]}, "run_times": {"this_property": ["r²SCAN+U single point with electric field gradients (40 atoms, 100 k-points, spin-polarised): 82 s on 16 vCPUs (Intel Xeon).", "r²SCAN+U single point (40 atoms, 100 k-points, spin-polarised): 67 s on 16 vCPUs (Intel Xeon).", "Together these used 40 vCPU-minutes."]}}